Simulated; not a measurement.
{"formula": "Pd3Pt3B2", "space_group": "Cmcm", "property": "plasma frequency and Fermi velocity", "method": {"name": "r²SCAN", "program": "The DFT code and BoltzTraP2 26.3.1", "known_error": "In our tests on 28 metals, its plasma frequencies missed the measured ones by 13% in the median and were mostly too high, most of all in the magnets Fe and FeSn, at 1.7 and 2.6 times the measured."}, "notes": ["BoltzTraP2 interpolated the bands from 2983 irreducible k-points. The sums over the Fermi surface are at 300 K, without spin–orbit coupling. The plasma frequency is Drude's, unscreened. All electrons are taken to have one mean free path λ, which isn't calculated. Correlations that make electrons heavier are left out."], "values": {"plasma_frequency_eV": 5.11, "rms_fermi_velocity_1e5_m_per_s": 5.84, "resistivity_times_mean_free_path_1e-16_ohm_m2": 11.8, "lowest_plasma_frequency_eV": 4.38, "highest_plasma_frequency_eV": 5.86, "resistivity_times_mean_free_path_along_best_axis_1e-16_ohm_m2": 9.31, "resistivity_times_mean_free_path_along_worst_axis_1e-16_ohm_m2": 15.4}, "structure": {"cell": {"a": 3.718, "b": 10.321, "c": 11.146}, "sites": [["Pd", "4c", 0, 0.1354, 0.25], ["Pd", "8f", 0, 0.4872, 0.1262], ["Pt", "4c", 0, 0.8323, 0.25], ["Pt", "8f", 0, 0.1501, 0.0074], ["B", "8f", 0, 0.3111, 0.6136]], "relaxed_in": "r²SCAN", "starting_structure": "a calculated one from the Alexandria database"}, "ground_state": {"method": "r²SCAN", "program": "dft", "energy_above_hull_meV_per_atom": 23, "magnetic_order": "none"}, "notes_on_the_results": {"notes": ["The plasma frequency is 5.86 eV along c, 4.98 along a and 4.38 along b, with a root mean square of 5.11. On their own k-mesh, these sums have 0.39 states per eV and atom at the Fermi level.", "The resistivity times λ is 9.31 × 10⁻¹⁶ Ω m² along c, 12.1 along a and 15.4 along b, with a harmonic mean of 11.8."]}, "run_times": {"this_property": ["r²SCAN single point with band energies, 13 runs (16 atoms, 216 k-points): from 15 s (bands at 186 k-points) to 57 s (bands at 430 k-points) on 16 vCPUs, summing to 7.2 min.", "BoltzTraP2, band interpolation and Boltzmann transport, 5 runs (16 atoms, 10 bands): from 7 s (430 irreducible k-points) to 65 s (2,983 irreducible k-points) on 4 vCPUs (AMD EPYC), summing to 1.7 min.", "Together these used 2.0 vCPU-hours."]}}